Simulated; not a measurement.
{"formula": "W18O49", "space_group": "P2/m", "property": "an error bar on a formation energy", "method": {"name": "BEEF-vdW's ensemble, starting from the crystal as relaxed in r²SCAN+U (U = 3 eV on W)", "program": "VASP 6.6.1", "settings": {"compare": "elements"}, "run_in": "BEEF-vdW", "as_run": ["Energies in BEEF-vdW, by VASP. Each spread is one standard deviation over its ensemble of functionals, with the structures and densities held.", "The crystal was relaxed again in BEEF-vdW, from its ground state's magnetic order, and its volume grew by 1.8% and it lost its moments."], "by_quantity": ["formation energy: BEEF-vdW, with its ensemble's spread"], "in_general": "The crystal, its elements and competing phases are relaxed in BEEF-vdW, which has an ensemble of variants (Wellendorff et al., 2012). All variants are GGAs with the same dispersion, so their spread misses shared errors. Of our 124 nonmagnetic compounds, 65% had a measured enthalpy within one spread. BEEF-vdW's formation enthalpies averaged 0.18 eV per atom too shallow for insulators, 0.12 for carbides, nitrides and borides, and about right for intermetallics. VASP gives the energies, their parts, forces and stresses, and ASE makes the ensemble's members from the parts. Our own scripts step the structures to their minima, take differences between phases, and work out the members' spread and shares.", "caveats": ["This is the oxide that is also written WO₂.₇₂."]}, "notes": ["Energies in BEEF-vdW, by VASP. Each spread is one standard deviation over its ensemble of functionals, with the structures and densities held.", "It wasn't set against any competing phase.", "BEEF-vdW is run without the Hubbard U that the ground state had on W, so a partly filled shell's gap may shrink or close.", "All the ensemble's functionals are GGAs, so its spread leaves out what a U or exact exchange would do to d or f electrons with moments. Our 124 test compounds had no moments."], "values": {"formation_energy_in_BEEF-vdW_in_eV_per_atom": -2.117, "spread_of_the_formation_energy_over_BEEF-vdW's_ensemble_in_eV_per_atom": 0.279}, "structure": {"cell": {"a": 13.98, "b": 3.787, "c": 17.95, "beta": 110.14}, "sites": [["W", "2m", 0.0239, 0, 0.7764], ["W", "2m", 0.0797, 0, 0.579], ["W", "2m", 0.1267, 0, 0.0833], ["W", "2m", 0.1938, 0, 0.4175], ["W", "2m", 0.2513, 0, 0.7571], ["W", "2m", 0.286, 0, 0.9486], ["W", "2m", 0.3445, 0, 0.28], ["W", "2m", 0.3729, 0, 0.6274], ["W", "2m", 0.5001, 0, 0.8578], ["O", "1a", 0, 0, 0], ["O", "2m", 0.0279, 0, 0.1464], ["O", "2m", 0.0788, 0, 0.4659], ["O", "2m", 0.0881, 0, 0.3119], ["O", "2m", 0.1037, 0, 0.6962], ["O", "2m", 0.1756, 0, 0.8381], ["O", "2m", 0.2067, 0, 0.0221], ["O", "2m", 0.2275, 0, 0.1897], ["O", "2m", 0.2311, 0, 0.6378], ["O", "2m", 0.2903, 0, 0.358], ["O", "2m", 0.3089, 0, 0.5214], ["O", "2m", 0.3583, 0, 0.8679], ["O", "2m", 0.3867, 0, 0.7443], ["O", "2m", 0.4131, 0, 0.1947], ["O", "2m", 0.414, 0, 0.0404], ["O", "2m", 0.4886, 0, 0.3512], ["O", "2n", 0.0349, 0.5, 0.7751], ["O", "2n", 0.0782, 0.5, 0.5792], ["O", "2n", 0.1252, 0.5, 0.0877], ["O", "2n", 0.1932, 0.5, 0.4198], ["O", "2n", 0.2509, 0.5, 0.7575], ["O", "2n", 0.2844, 0.5, 0.9478], ["O", "2n", 0.3519, 0.5, 0.2785], ["O", "2n", 0.3717, 0.5, 0.6324], ["O", "2n", 0.4873, 0.5, 0.8572]], "relaxed_in": "r²SCAN+U (U = 3 eV on W)", "starting_structure": "a calculated one from the Materials Project"}, "notes_on_the_results": {"notes": ["The crystal was relaxed again in BEEF-vdW, from its ground state's magnetic order, and its volume grew by 1.8% and it lost its moments.", "Formation energy: −2.117 eV per atom, with a spread of 0.279, from bcc W (space group Im-3m) and O₂ molecules."], "on_the_method": {"uncertainty_of_the_calculation": {"formation energy": "0.28 eV per atom"}}}, "run_times": {"this_calculation": ["VASP, BEEF-vdW single point, 4 runs (67 atoms): from 30 min (6 k-points, spin-polarised, light settings) to 73 min (64 k-points, spin-polarised) on 32 vCPUs (AMD EPYC), summing to 3.7 h.", "The learned potential PET-OMat, finite-difference Hessian to precondition DFT's relaxation, 3 runs (67 atoms): 27 to 43 s each on 4 vCPUs, summing to 1.7 min.", "VASP, BEEF-vdW relaxation, 3 runs (67 atoms): from 2.3 h (64 k-points, 6 steps) to 5.3 h (24 k-points, spin-polarised, 11 steps) on 32 vCPUs, summing to 12 h.", "VASP, BEEF-vdW single point with its error ensemble (67 atoms, 64 k-points): 39 min on 32 vCPUs (AMD EPYC).", "VASP, BEEF-vdW single point with its error ensemble, 2 runs: 21 s (1 atom, 19×19×19 k-mesh) and 4.4 min (2 atoms, 1 k-point, spin-polarised) on 16 vCPUs (AMD EPYC).", "Together these used 526 vCPU-hours."]}}